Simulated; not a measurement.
{"formula": "SrZrSb2", "space_group": "R3m", "property": "Bader charges", "method": {"name": "r²SCAN+rVV10, with Bader's analysis of the density", "program": "our DFT code", "known_error": "In our tests on over 100 crystals, our DFT code's and VASP's mean charges of an element differed by 0.01 e in the median, and by about 0.3 e at most, in perchlorates, where our DFT code's match a calculation with all the electrons."}, "notes": ["Sites are numbered by element in the order of the structure's list, and are given only where an element's atoms differ by 0.05 e or more.", "A Bader charge is not an oxidation state: in a salt it's usually smaller, and in an alloy it also counts how the atoms share the space.", "Our own script averages the atoms' charges, and gives any maximum of the density on a bond between two like atoms of a non-metal or metalloid to those atoms.", "Electrons between the atoms, as in an electride, count as an atom's unless the density has a maximum there.", "The values leave out spin–orbit coupling."], "values": {"mean_charges_e": {"Sr": 1.37, "Zr": 1.6, "Sb": -1.48}, "charges_of_unlike_sites_e": {"Sb1": -1.51, "Sb2": -1.45}, "mean_basin_volumes_Å3": {"Sr": 21.1, "Zr": 16.6, "Sb": 41.8}}, "structure": {"cell": {"a": 4.256, "c": 23.2}, "sites": [["Sr", "3a", 0, 0, 0], ["Zr", "3a", 0, 0, 0.1704], ["Sb", "3a", 0, 0, 0.5729], ["Sb", "3a", 0, 0, 0.7646]], "relaxed_in": "r²SCAN+rVV10", "starting_structure": "a calculated one from the Alexandria database"}, "ground_state": {"method": "r²SCAN+rVV10", "program": "our DFT code", "energy_above_hull_meV_per_atom": 58, "magnetic_order": "none"}, "notes_on_the_results": {"notes": ["The remaining notes are on the crystal's structure and ground state.", "The crystal lies 58 meV per atom above another structure of this formula, one from Alexandria in space group R-3m."]}, "run_times": {"this_property": ["Our DFT code, r²SCAN+rVV10 single point with Bader charges (4 atoms, 2,048 k-points): 44 s on 4 vCPUs (Intel Xeon)."]}}